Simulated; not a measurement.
{"step": "Al(CH3)2I* → Al(CH3)I* + CH3*", "face": "Mo(321)", "about": "Part of a network of reactions for the thermal atomic layer deposition of Mo on itself. The slab was cut from the crystal at rev-vdW-DF2's lattice (a = 3.149 Å), and is 8.2 Å thick, with its lowest 45% of atoms held. It has narrow (110) terraces, between close-packed steps. In rev-vdW-DF2's tests of this slab with Cl, CO and an adatom, a finer k-mesh than the energies' moved an energy of adsorption by up to 0.02 eV (0.9%), a wider cell (where the site was the same) by 0.010 eV (0.5%), and more held layers by 0.007 eV (0.4%), where the percentages are of those energies' mean size.", "method": "Plane-wave PAW DFT in our DFT code. rev-vdW-DF2 made the structures and vibrations, from starts that learned potentials proposed, and r²SCAN+rVV10, optB88-vdW and RPBE are single points on those structures. optB88-vdW is close kin to rev-vdW-DF2, so their agreement shows little, and RPBE has no dispersion, so it binds large fragments too weakly. A star marks what is adsorbed. Each fragment is alone in its cell on a clean face, where a film that grows is crowded and rough. Energies are electronic, with no zero-point energy unless they say so. The slab is Mo66, with its lowest 30 atoms held, in a cell of 1.11 nm² by 25 Å, with a dipole correction. Its k-mesh is 2×2 shifted for structures and 3×3 for energies, which are extrapolated from a Gaussian smearing of 0.2 eV. Each energy had a search for lower electronic states. rev-vdW-DF2's also tested for a magnet, and the other methods have spin only where it found one. Wavenumbers are with the slab held still, so by the reduced mass the stretch of a bond to one of its atoms is too low, by up to about half where that atom is much the lighter. Reactants and products are each at their lowest found, and apart, from runs that aren't among those timed here. Free molecules and solids were relaxed in rev-vdW-DF2 too, in cells and meshes of their own, and each method has one cutoff for them and the slab. Atoms count as bonded within 1.22 times the sum of their covalent radii plus 0.1 Å, and hollows of different stacking aren't told apart.", "search": "The learned potential PET-MAD began 18 scans and 40 guesses with the bonds half made, and refined the lowest, which it also tried at 24 other places. Another learned potential climbed from 32 copies of the lowest tops. DFT tried 3 of the lowest paths, and a lower one may exist. Moves between sites and conformers are taken to be faster than the step. One calculator jumped between all these structures, which is the likely cause of any warning on its trajectory's energy.", "known_errors": ["Against 15 barriers of small molecules on Ru, Rh, Ir and NiAl, derived from measurements (three are those of functionals that match molecular beams, one of them RPBE), the mean absolute error was 0.41 eV (46% of the mean size) in rev-vdW-DF2, 0.50 (55%) in r²SCAN+rVV10, 0.35 (39%) in optB88-vdW and 0.16 (18%) in RPBE. On average rev-vdW-DF2 put the 7 from the gas 0.56 eV (77%) too low, the 5 splittings on the surface 0.29 eV (31%) too low and the 3 recombinations 0.28 eV (22%) too high. In rev-vdW-DF2, 29 differences between them of over 0.2 eV (0.87 on average) were 58% off, and 86% had the right sign. So rev-vdW-DF2 missed our pass mark (0.2 eV and 25%, with differences under 50% off and 85% right in sign). RPBE met it. Trends between faces are barely tested. No measured case had a halogen, a precursor or a large ligand, or was on Mo or a silicide.", "In all 26 whole reactions that were checked against tabulated enthalpies (of metal halides, carbonyls and RuO₄), all four methods put the way from the gaseous precursor to the film too far uphill, by a mean 1.6 to 1.9 eV a molecule (47% to 57% of the mean size). Their spread doesn't show this error, and how it's shared among the steps is unknown.", "A random 162 steps were searched again on PET-MAD alone, about three times as hard and from another seed. In rev-vdW-DF2 its top was over 0.1 eV lower (about 14% of a typical barrier) in 24, and that much higher in 11. Only 10 of the lower ones were converged saddles that lead to the products, and those were at most 0.5 eV lower.", "As a test of the program alone, VASP made r²SCAN+rVV10 single points on the same structures for 1099 steps of smaller fragments without spin. Its barriers differed from our DFT code's by a mean 0.004 eV (0.6% of their mean size), and by at most 0.03."], "outcome": "The top is a saddle that was converged on DFT's forces, with a negative curvature along its mode. DFT relaxations from its two sides gave the structures before and after it. Those could stop at 0.05 eV/Å, so either may be a shelf and no true minimum. The saddle's mode hardly changes the reacting Al–C distance, so it's mainly another motion, such as a turn, a slide or an approach to the slab.", "top_above_the_reactants_eV": {"rev-vdW-DF2": 0.04, "r²SCAN+rVV10": 0.06, "optB88-vdW": 0.01, "RPBE": -0.03, "range": "0.09 eV, of values near zero (0.05 eV without RPBE)"}, "top_above_the_free_molecule_eV": {"rev-vdW-DF2": -3.09, "r²SCAN+rVV10": -3.46, "optB88-vdW": -3.01, "RPBE": -1.75, "range": "1.71 eV, 60% of their mean size (0.45 eV without RPBE)", "signs": "agree"}, "rates": {"about": "By transition-state theory, at kT/h over the highest in free energy of the top and the two sides, with no tunnelling, diffusion or count of equivalent paths. Where two fragments meet, a constant is per site, and is to be multiplied by both coverages. The adsorbate's atoms vibrate harmonically on a rigid slab, with imaginary modes and those under 50 cm⁻¹ raised to that, which understates the entropy of what is loosely bound.", "°C": [200, 300, 400], "forward": {"rev-vdW-DF2_zero_point_change_to_the_top_eV": -0.01, "rev-vdW-DF2_prefactor_over_the_top_at_300_°C_per_s": "6.4e+12", "log10_rate_constant_per_s": {"rev-vdW-DF2": [12.5, 12.5, 12.6], "r²SCAN+rVV10": [12.2, 12.3, 12.4], "optB88-vdW": [12.7, 12.7, 12.8], "RPBE": [13.0, 13.1, 13.1], "range": [0.8, 0.8, 0.7], "range_without_RPBE": [0.5, 0.4, 0.4]}}, "from_the_gas": {"about": "Of an ideal gas that is trapped at every collision, and then either leaves or takes this step, on 15 sites a nm².", "collisions_per_site_and_s_at_10_Pa": [6000.0, 5400.0, 5000.0], "log10_chance_per_collision": {"rev-vdW-DF2": [0.0, 0.0, 0.0], "r²SCAN+rVV10": [0.0, 0.0, 0.0], "optB88-vdW": [0.0, 0.0, 0.0], "RPBE": [0.0, 0.0, 0.0], "range": [0.0, 0.0, 0.0], "range_without_RPBE": [0.0, 0.0, 0.0]}}}, "in_rev-vdW-DF2": {"apart": {"Al(CH3)2I*": "Al to 5 Mo; C to 1 Mo; I to 2 Mo", "CH3*": "C to 2 Mo"}, "along_the_path": {"before": {"eV_against_the_top_on_the_structures_mesh": -0.04, "parting_Al1–C6_Å": 2.02, "bonded": "Al to 5 Mo; C to 1 Mo; I to 2 Mo"}, "top": {"eV_against_the_top_on_the_structures_mesh": 0.0, "parting_Al1–C6_Å": 2.0, "bonded": "Al to 5 Mo; C to 1 Mo; I to 2 Mo"}, "after": {"eV_against_the_top_on_the_structures_mesh": -1.13, "parting_Al1–C6_Å": 3.5, "bonded": "Al to 6 Mo; C to 2 Mo; H to 1 Mo; I to 3 Mo"}}, "at_the_top": {"bonds_to_the_slab_Å": {"Al1–Mo(s)": [2.69, 2.75, 2.81, 3.2, 3.25], "C2–Mo(s)": [2.59], "I10–Mo(s)": [2.82, 2.87]}, "own_bonds_Å": {"Al1–C2": 2.04, "Al1–C6": 2.0, "Al1–I10": 3.24}, "bader_charge_e": -0.25, "bader_charges_e": {"Al1": 1.68, "C2": -0.72, "C6": -0.7, "I10": -0.47}, "work_function_eV": {"clean": 4.45, "with_it": 4.3}, "d_band_centre_of_the_bonded_atoms_when_clean_eV": -0.19, "largest_move_of_a_slab_atom_Å": 0.12, "wavenumbers_cm-1": "42i 40 62 102 117 119 130 151 175 199 236 259 495 512 567 598 616 663 1158 1191 1292 1360 1365 1376 2604 2835 2926 2936 3000 3007", "structure_Å": "Al1 0.00 0.00 1.08; C2 -0.60 1.80 1.85; H3 -0.75 2.78 1.32; H4 0.10 2.01 2.67; H5 -1.60 1.60 2.25; C6 1.50 -0.73 2.18; H7 1.42 -1.82 2.30; H8 2.51 -0.53 1.77; H9 1.47 -0.24 3.17; I10 -2.02 -2.07 2.53; Mo(s) -0.87 -0.26 -1.46; Mo(s) 0.08 2.17 -0.62; Mo(s) 2.14 0.32 -0.72; Mo(s) -0.87 -2.97 0.06; Mo(s) -2.87 -0.99 0.07"}}, "notes": ["Al(CH3)I* has no energy, as it relaxed to Al(CH3)* + I*.", "Past the top further bonds part, to give Al(CH3)* + CH3* + I*, so the path doesn't end at the equation's products, and any backward rate follows only from detailed balance.", "No barrier was sought between the gas and its adsorbed state."], "run_times": ["a search for a fragment's poses with the learned potential PET-MAD (76 atoms): 366 s on 16 vCPUs (AMD EPYC).", "a search for a step's saddles with the learned potential PET-MAD (76 atoms): 1,459 s on 16 vCPUs (AMD EPYC).", "rev-vdW-DF2 search for a saddle and its ends in our DFT code, with the learned potential PET-MAD choosing the steps, 2 runs (76 atoms): 1,238 to 1,324 s each on 16 vCPUs (AMD EPYC, Intel Xeon).", "rev-vdW-DF2 relaxation of a slab in our DFT code (66 atoms): 29 s on 16 vCPUs (AMD EPYC).", "rev-vdW-DF2 single point on a slab in our DFT code, with a search for lower electronic states, 3 runs (66 to 76 atoms): 16 to 311 s each on 16 vCPUs (AMD EPYC).", "r²SCAN+rVV10 single point on a slab in our DFT code, with a search for lower electronic states, 2 runs (66 to 76 atoms): 117 to 181 s each on 16 vCPUs (AMD EPYC).", "optB88-vdW single point on a slab in our DFT code, with a search for lower electronic states, 2 runs (66 to 76 atoms): 36 to 81 s each on 16 vCPUs (AMD EPYC, Intel Xeon).", "RPBE single point on a slab in our DFT code, with a search for lower electronic states, 2 runs (66 to 76 atoms): 34 to 55 s each on 16 vCPUs (AMD EPYC).", "searches for saddles and their ends with a learned potential, and not DFT (76 atoms): 33 s on one shared H100.", "rev-vdW-DF2 force constants of an adsorbate by finite differences in our DFT code, 2 runs (76 atoms): 489 to 1,187 s each on 16 vCPUs (AMD EPYC, Intel Xeon)."]}